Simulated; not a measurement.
{"formula": "Na3Pu2VSe6", "space_group": "C2/m", "property": "orbital make-up of the electronic states", "method": {"name": "r²SCAN, with Löwdin's projections of the states", "program": "our DFT code", "known_error": "In our tests on 61 crystals, our DFT code and VASP agreed within 0.05 eV on a centre and 1 point on a share nine times in ten, but another choice of orbitals often changes a share by 10 to 60% of itself, and typically moves a centre by 0.1 eV, or by 0.3 for an early metal's d and 0.7 for a metal's p."}, "notes": ["Our DFT code projects the states on free atoms' orbitals, made orthogonal by Löwdin's method, and our own script averages over energy, so counts and shares are approximate.", "A shell's centre is the mean energy of the middle 80% of its filled states, over all its element's atoms, and its marks are the means around their 10% and 90% points. Its count includes its share of the bonds, so a formally empty shell has one too.", "Energies are from the Fermi level, and states are counted down to −12 eV, or −17 for Pu 6d, V 3d and Se 4p. A shell may have gaps between its marks, so its centre is a mean and needn't be a level. Weight in a distant band can pull a mark far out, and the centre too.", "In reality the 5f states of Pu are much changed by spin–orbit coupling and by correlation, which are left out, so their figures are only a rough guide.", "Densities of states are of both spins, and are converged to about 5%, except beside narrow peaks and in dips. Those at the Fermi level are averaged over about 0.1 eV, so beside a steep edge they take in its tail.", "The rest of the states lies in shells that aren't named, such as most elements' outer s, or in no orbital, as between the atoms. Most metals' empty p shells aren't projected on, so their neighbours' counts and shares take in part of that weight.", "The d shell of Pu is wide enough to take in part of the neighbours' states, so its weight in the filled states and at the Fermi level can be too high.", "These states are calculated without spin–orbit coupling, which would split Se 4p.", "The remaining notes are on the crystal's structure and ground state.", "A partly filled 5f shell has several states in r²SCAN, and a calculation can end in one that is up to 0.1 eV per atom above the lowest, with another gap and another ranking of the magnetic orders.", "r²SCAN puts the filled 5f levels of plutonium too high and the empty ones too low, which can close a gap, and then makes its magnetic order unreliable.", "r²SCAN can give a metal moments that are too large, or that the real one lacks, and can choose the wrong order."], "caution": "The crystal's structure or ground state is in some doubt; see the notes after the results.", "values": {"filled_shells": {"Pu 6d": {"electrons_per_atom": 2.2, "centre_eV": null, "lower_mark_eV": null, "upper_mark_eV": -2.0}, "Pu 5f": {"electrons_per_atom": 5.2, "centre_eV": -1.09, "lower_mark_eV": -2.3, "upper_mark_eV": -0.3}, "V 3d": {"electrons_per_atom": 3.6, "centre_eV": -1.2, "lower_mark_eV": -3.3, "upper_mark_eV": -0.2}, "Se 4p": {"electrons_per_atom": 4.7, "centre_eV": -2.66, "lower_mark_eV": -3.9, "upper_mark_eV": -1.5}}, "states_at_the_fermi_level_per_eV_per_atom": 0.17, "mean_states_per_eV_per_atom_in_ranges_from_the_fermi_level": {"−1.5 to 0 eV": 0.71, "−0.3 to 0 eV": 0.53, "0 to 0.3 eV": 0.29, "0 to 1.5 eV": 0.28}, "shares_at_the_fermi_level_percent": {"Pu 5f": 56, "V 3d": 23, "Se 4p": 15, "Pu 6d": 3, "the rest": 2}, "states_at_the_fermi_level_per_eV_per_atom_of_its_element": {"Pu 6d": 0.036, "Pu 5f": 0.58, "V 3d": 0.48, "Se 4p": 0.053}}, "structure": {"cell": {"a": 7.001, "b": 12.317, "c": 7.301, "beta": 109.02}, "sites": [["Na", "2a", 0, 0, 0], ["Na", "4g", 0, 0.3304, 0], ["Pu", "4h", 0, 0.1653, 0.5], ["V", "2d", 0, 0.5, 0.5], ["Se", "4i", 0.2613, 0, 0.7268], ["Se", "8j", 0.2309, 0.3433, 0.7246]], "relaxed_in": "r²SCAN", "starting_structure": "a calculated one from the Alexandria database"}, "ground_state": {"method": "r²SCAN", "program": "our DFT code", "energy_above_hull_meV_per_atom": 22, "magnetic_order": "ferromagnetic", "kind_of_order_is_decided_in_this_method": false}, "notes_on_the_results": {"notes": ["Part of Pu 6d lies far down, among the s bands, which pull its lower mark down to −12.8 eV, and can pull its centre too, which comes out at −4.72 eV, so neither is given as a value.", "Within 1.5 eV of the Fermi level the density of states, per eV and atom and averaged over about 0.1 eV, is highest (1.11) at −0.35 eV. It stays above half of that from −0.62 to −0.18 eV. Within 1.5 eV of the Fermi level it is lowest (0.000) at +1.40 eV.", "The remaining notes are on the crystal's structure and ground state.", "The ground state's moments on plutonium are the spins alone, without the orbital moments that spin–orbit coupling brings. The real moments on plutonium, and their order, may be quite different, or they may vanish.", "The magnetic order is undecided, since the lowest states are too close to rank with confidence.", "The ground state's bands, in r²SCAN, touch or overlap only slightly, and that functional can close a real gap.", "Spin–orbit coupling takes the ground state's density of states at the Fermi level from 0.17 to 0.31 per eV per atom."]}, "run_times": {"this_property": ["Our DFT code, r²SCAN single point with density of states (12 atoms, 180 k-points, 1,210-point k-mesh for the density of states, spin-polarised): 3.4 min on 16 vCPUs (Intel Xeon)."]}}